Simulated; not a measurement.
{"formula": "K3PtF7", "space_group": "P4/mbm", "property": "spin–orbit splittings at the band edges", "method": {"name": "r²SCAN with spin–orbit coupling", "program": "dft", "known_error": "In our tests on 11 semiconductors with no atom heavier than tellurium, r²SCAN's split-off energies were typically 5% under the measured ones (in Carrier and Wei, arXiv:cond-mat/0403409), while its gaps are usually too narrow, and its spin splittings have had only one test against measurement (Sakano et al., arXiv:1205.3005)."}, "notes": ["The bands, and so the gap, were made self-consistent with spin–orbit coupling, with no atom moved.", "The crystal has an inversion, which with time reversal keeps every level twofold, so no band's spins are split.", "The remaining notes are on the crystal's structure and ground state.", "In our tests on compounds of Rh, Ir, Pd, Pt or Au with oxygen or a halogen, the gap in r²SCAN was typically 30 to 50% narrower than HSE06's, which may itself be too wide.", "With spin–orbit coupling a gap in r²SCAN is usually too narrow, so it needn't be nearer the real one than the gap without."], "structure": {"cell": {"a": 7.841, "c": 5.754}, "sites": [["K", "2a", 0, 0, 0], ["K", "4h", 0.1866, 0.6866, 0.5], ["Pt", "2d", 0, 0.5, 0], ["F", "2b", 0, 0, 0.5], ["F", "4g", 0.1749, 0.6749, 0], ["F", "8k", 0.3824, 0.8824, 0.2493]], "relaxed_in": "r²SCAN", "starting_structure": "a calculated one from the Alexandria database"}, "values": {"r²SCAN_gap_without_the_coupling_eV": 3.29, "r²SCAN_gap_with_the_coupling_eV": 3.12, "valence_top_at": "Z", "conduction_bottom_at": "A", "valence_spin_splitting_meV": 0, "valence_spin_splitting_coefficient_α_eV_Å": 0, "conduction_spin_splitting_meV": 0, "conduction_spin_splitting_coefficient_α_eV_Å": 0}, "ground_state": {"method": "r²SCAN", "program": "dft", "energy_above_hull_meV_per_atom": 22, "magnetic_order": "none"}, "notes_on_the_results": {"notes": ["Without the coupling, neither edge is a threefold level that lies clear of the other bands, so no split-off energy is given."]}, "run_times": {"this_property": ["r²SCAN+SOC single point with band energies (22 atoms, 24 k-points, with a search for the band edges over many further k-points): 25 s on 16 vCPUs (Intel Xeon)."]}}